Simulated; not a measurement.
{"material": "amorphous Si₃₈Ba₃₅B₂₇ oxide", "nominal_atomic_percent": {"B": 10.74, "Ba": 13.92, "O": 60.24, "Si": 15.11}, "how_its_cells_were_made": "The learned potential PET-MAD-S 1.6 cooled 6 melts of about 99 atoms (starting temperature 4100 to 4500 K) at 110 to 120 K/ps, with its pressure corrected to DFT's, to 45% of their starting temperature, and then to 300 K in a few ps. VASP, in r²SCAN+rVV10 without spin, then relaxed each glass's atoms and volume at 0 K. Springs kept the hot anions from pairing. So fast a quench leaves more disorder than a real glass has, and the composition may really crystallise or unmix.", "cell": "Number 1 of 6. One cell's values scatter about the glass's.", "atoms_in_the_cell": {"B": 10, "Ba": 14, "O": 59, "Si": 15}, "structure": {"method": "A learned potential's quench, last relaxed in r²SCAN+rVV10 by our DFT code.", "cubic_cell_side_angstrom": 11.316, "positions_angstrom": {"B": [[5.62, 3.29, 9.94], [0.62, 8.71, 10.33], [10.51, 8.84, 8.4], [4.39, 10.36, 10.95], [10.62, 1.55, 1.81], [4.64, 0.37, 6.25], [0.81, 1.53, 11.1], [2.19, 5.84, 6.27], [2.68, 8.01, 5.18], [0.4, 7.56, 6.18]], "Ba": [[8.86, 3.07, 10.96], [6.66, 6.58, 10.84], [7.72, 1.31, 3.52], [3.33, 3.16, 1.06], [9.55, 5.76, 7.58], [7.63, 0.79, 7.1], [1.8, 3.46, 8.79], [10.01, 4.78, 3.26], [4.04, 4.34, 4.24], [5.99, 7.97, 5.26], [4.95, 5.63, 7.99], [9.22, 10.22, 11.18], [4.53, 10.57, 3.0], [2.04, 10.05, 7.7]], "O": [[5.07, 11.28, 7.54], [2.4, 7.12, 0.95], [0.91, 6.23, 6.58], [7.97, 4.96, 1.24], [3.43, 9.93, 0.53], [11.17, 0.79, 2.85], [6.05, 2.09, 10.6], [7.85, 8.31, 0.88], [11.04, 7.57, 10.52], [7.67, 9.43, 6.57], [1.8, 10.37, 2.39], [2.93, 1.99, 3.83], [2.77, 4.71, 6.7], [1.46, 8.43, 5.71], [10.86, 1.14, 0.5], [1.06, 2.21, 5.84], [1.12, 2.87, 11.18], [7.16, 4.12, 3.57], [3.31, 0.88, 6.28], [1.65, 5.79, 10.18], [5.54, 10.89, 0.11], [7.3, 7.15, 8.08], [9.23, 0.8, 9.26], [3.54, 8.79, 4.56], [3.01, 6.67, 5.48], [6.08, 5.34, 5.65], [6.84, 2.78, 5.76], [4.17, 6.84, 10.21], [6.6, 4.15, 9.55], [11.3, 9.57, 9.28], [4.16, 10.17, 9.63], [9.69, 1.59, 5.32], [0.62, 7.38, 2.93], [1.93, 0.66, 0.27], [6.92, 6.72, 2.88], [0.14, 5.71, 1.02], [0.68, 9.55, 0.22], [5.38, 1.52, 1.85], [0.62, 1.09, 9.62], [11.08, 8.15, 7.4], [10.59, 2.55, 7.75], [9.3, 7.72, 3.02], [10.66, 7.4, 5.19], [7.06, 9.32, 3.25], [7.74, 0.82, 0.86], [10.89, 9.68, 3.72], [4.29, 3.49, 9.74], [9.79, 2.54, 2.12], [2.03, 5.11, 2.75], [5.44, 0.26, 5.21], [4.56, 8.67, 7.5], [11.06, 0.28, 7.24], [9.17, 8.86, 8.69], [5.29, 4.91, 1.83], [1.44, 11.24, 4.78], [1.96, 8.34, 9.91], [6.68, 9.6, 8.97], [10.4, 5.04, 9.91], [8.73, 4.74, 5.52]], "Si": [[0.65, 10.84, 3.43], [7.69, 8.7, 7.97], [7.22, 4.26, 5.27], [7.76, 8.11, 2.46], [10.66, 1.09, 8.65], [6.79, 5.14, 2.32], [5.17, 9.84, 8.37], [6.19, 1.05, 0.54], [1.89, 10.45, 0.76], [1.39, 6.31, 1.95], [2.67, 7.05, 10.64], [0.06, 5.98, 10.72], [10.89, 1.69, 6.31], [2.25, 1.33, 5.08], [10.7, 8.08, 3.72]]}}, "density": {"method": "The volume that VASP's r²SCAN+rVV10 gave after the learned potential's quench.", "known_error": "It was 4% from the measured density (root mean square) in 45 oxide glasses and dense films.", "g_per_cm3": 3.89}, "thermal_conductivity": {"method": "Calculated by the harmonic theory of Allen and Feldman, in r²SCAN+rVV10 without spin, by our plane-wave PAW DFT code. That relaxed the cell's atoms again at its volume, to 0.003 eV/Å, and found its force constants by perturbation theory, at 500 eV and Γ. They were interpolated to 4×4×4 wavevectors, with the long-ranged forces of the Born charges. A mode's diffusivity sums its couplings to the others by the heat flux, and we gave that sum's delta function a Gaussian's standard deviation of 1.3 meV, which is four spacings of the lower half of the modes. The modes have Bose–Einstein statistics, and the structure is frozen at every temperature. Anharmonicity, the long free paths of sound waves, any electrons' heat and a film's interfaces are left out.", "known_error": "It usually reads low, and it failed its check on films. For about 55 bulk oxide glasses at room temperature, it gave a median 0.8 of the measured value, and 0.65 to 1.1 for eight in ten. About a quarter of those were measured as diffusivities, which we multiplied by our own heat capacities. For 19 oxide and nitride films the median was 0.8 too, but that range was 0.5 to 1.6, and it predicted the changes between one laboratory's films no better than assuming none. In–Zn and In–Ga–Zn oxides read 0.45 to 0.75, and no oxide of Hf or Zr could be checked. Other temperatures are nearly unchecked, and the cold values can be much lower still, as Si₃N₄'s was at 100 K.", "at_300_k_w_per_m_k": 0.483, "along_x_y_and_z_at_300_k_w_per_m_k": [0.51, 0.388, 0.552], "by_temperature_w_per_m_k": {"100 K": 0.31, "150 K": 0.379, "200 K": 0.424, "250 K": 0.458, "300 K": 0.483, "400 K": 0.52, "500 K": 0.544, "600 K": 0.56}}, "dielectric_response": {"method": "Perturbation theory in r²SCAN+rVV10 by our DFT code, on a shifted 2×2×2 mesh, with the ions' part from the harmonic modes at Γ. One soft mode can dominate that part in a cell.", "known_error": "These weren't themselves checked against measurements. In 356 oxide cells both constants were a median 2% above those of a method in VASP, whose static constant erred by about 25% against measured oxides. That one was 1.6 to 1.8 times too high for five of nine films with much La or Zr, and only 0.4 to 0.6 of the four highest measured constants, those of Nb₂O₅, SrTa₂O₆, LaLuO₃ and a bismuth borate.", "electronic_dielectric_constant": 2.73, "static_dielectric_constant": 8.59, "mean_born_charges_e": {"B": 2.28, "Ba": 2.65, "O": -1.8, "Si": 3.09}}, "run_times": ["r²SCAN+rVV10 relaxation, perturbation theory with a field and Allen–Feldman sums in our DFT code (98 atoms): 563 s on 16 vCPUs (AMD EPYC)."]}